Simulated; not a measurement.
{"formula": "In7GeIrO8", "space_group": "F-43m", "property": "Seebeck coefficient against doping and temperature", "of": {"carriers": "electrons"}, "method": {"name": "Boltzmann equation at a constant relaxation time, on HSE06's bands with spin–orbit coupling, as our own script fitted them to its levels and r²SCAN's", "program": "The DFT code and BoltzTraP2 26.3.1", "known_error": "In our tests on 16 doped crystals with gaps under 1 eV in r²SCAN, it missed 66 measured coefficients by 20 μV/K in the median, and nine in ten by under 70."}, "notes": ["BoltzTraP2 interpolated the bands from 56 k-points that symmetry leaves distinct, and misses further points near the edges by about 1 meV.", "Each mass is that of one parabolic band with as many electrons and the same conductivity or Seebeck coefficient.", "While one sign of carrier conducts, the coefficient depends on how the relaxation time changes with energy, and not on its length. The second set of values has scattering in proportion to the density of states, which in doped crystals missed measurements by more, nearly always falling short, and sometimes had the wrong sign.", "The highest power factor is sought among the dopings of 10¹⁷ to 10²¹ per cm³ that give the coefficient the carriers' own sign, and leave the Fermi level within 0.5 eV of the gap.", "Doping only moves the Fermi level in the static crystal's bands, which is crude at 10²¹ per cm³. Phonon drag and polarons are left out, and whether the crystal can be so doped or so heated isn't calculated.", "The remaining notes are on the crystal's structure and ground state.", "The gap of an oxide of Zn, Cd, In or tetravalent Sn in r²SCAN is often half the real one."], "caution": "Some of these results are doubtful; see the notes after them.", "structure": {"cell": {"a": 10.162}, "sites": [["In", "4a", 0, 0, 0], ["In", "24g", 0.5007, 0.25, 0.25], ["Ge", "4b", 0.5, 0.5, 0.5], ["Ir", "4c", 0.25, 0.25, 0.25], ["O", "16e", 0.6011, 0.6011, 0.6011], ["O", "16e", 0.8796, 0.8796, 0.8796]], "relaxed_in": "r²SCAN", "starting_structure": "a calculated one from the Materials Project"}, "values": {"net_doping_per_cm3": [1e+18, 1e+19, 1e+20, 1e+21], "seebeck_coefficient_microvolt_per_K": {"300 K": [-261, -99, -27, null], "600 K": [-353, -170, -54, null], "900 K": [-409, -220, -79, null]}, "seebeck_coefficient_with_scattering_by_density_of_states_microvolt_per_K": {"300 K": [-211, -63, -9, null], "600 K": [-297, -119, -19, null], "900 K": [-349, -162, -33, null]}, "conductivity_over_relaxation_time_1e18_per_ohm_m_s": {"300 K": [0.17, 1.5, 12, null], "600 K": [0.15, 1.5, 11, null], "900 K": [0.14, 1.4, 11, null]}, "undoped_seebeck_coefficient_microvolt_per_K": {"900 K": -639}, "undoped_seebeck_coefficient_with_scattering_by_density_of_states_microvolt_per_K": {"900 K": -619}, "undoped_conductivity_over_relaxation_time_1e18_per_ohm_m_s": {"900 K": 0.0063}, "undoped_carriers_of_each_sign_per_cm3": {"900 K": 4.3e+16}, "fermi_level_above_the_conduction_band_bottom_eV": {"300 K": [-0.01, 0.09, 0.39, null], "600 K": [-0.08, 0.07, 0.38, null], "900 K": [-0.17, 0.03, 0.37, null]}, "conductivity_mass_in_electron_masses": {"300 K": [0.17, 0.18, 0.24, null], "600 K": [0.18, 0.19, 0.25, null], "900 K": [0.2, 0.2, 0.26, null]}, "seebeck_mass_in_electron_masses": {"300 K": [0.16, 0.17, 0.19, null], "600 K": [0.17, 0.17, 0.2, null], "900 K": [0.17, 0.18, 0.2, null]}, "highest_power_factor_over_relaxation_time_1e10_W_per_m_K2_s": {"300 K": 1.6, "600 K": 4.4, "900 K": 7.8}, "doping_at_that_power_factor_per_cm3": {"300 K": 6e+18, "600 K": 2e+19, "900 K": 3e+19}, "seebeck_coefficient_at_that_power_factor_microvolt_per_K": {"300 K": -133, "600 K": -134, "900 K": -136}, "gap_of_these_bands_eV": 1.29}, "ground_state": {"method": "r²SCAN", "program": "dft", "energy_above_hull_meV_per_atom": 0, "magnetic_order": "none"}, "notes_on_the_results": {"notes": ["The bands are r²SCAN's, corrected by a fit to HSE06's own levels at 33 k-points. Near the edges the fit misses a point that is left out of it by about 2 meV, on average.", "The bands have a gap of 1.29 eV, against a gap of 0.71 eV in r²SCAN with spin–orbit coupling.", "Within 0.3 eV of their bottom, the conduction bands have minima at Γ (one valley).", "The undoped values hang on the gap, and the coefficient above all on the assumption that electrons and holes have the same relaxation time. At 900 K they hold only for a perfect crystal, since a real one's defects can outnumber so few carriers. At 900 K the coefficient can be tens of μV/K off, since the sums count no state over 18 kT from the Fermi level. At 300 and 600 K the gap is too wide for the sums to give them.", "A null Seebeck coefficient at one doping is where the Fermi level would lie over 0.5 eV beyond the gap, which wasn't calculated."]}, "run_times": {"this_property": ["r²SCAN+SOC single point with band energies, 7 runs (17 atoms, 4×4×4 k-mesh): from 19 s (bands at 2 k-points) to 50 s (bands at 52 k-points) on 16 vCPUs (AMD EPYC), summing to 3.0 min.", "Gaussian-process model of a hybrid's correction to the bands, 3 runs: 1 to 2 s each on 4 vCPUs (AMD EPYC), summing to 4 s.", "HSE06+SOC single point with band energies, 3 runs (17 atoms, 16 k-points, light settings): from 5.5 min (bands at 9 k-points) to 6.6 min (bands at 12 k-points) on 16 vCPUs (AMD EPYC), summing to 19 min.", "BoltzTraP2, band interpolation and Boltzmann transport (17 atoms, 12 bands, 56 irreducible k-points): 6 s on 4 vCPUs (AMD EPYC).", "BoltzTraP2, band interpolation and search for valleys (17 atoms, 12 bands, 56 irreducible k-points): 2 s on 4 vCPUs (AMD EPYC).", "Together these used 5.8 vCPU-hours."]}}